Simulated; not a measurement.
{"formula": "Ag2FeNpO6", "space_group": "C2/m", "property": "relaxed structure and formation energy", "method": {"name": "r²SCAN+U (U = 2.5 eV on Fe)", "program": "dft", "known_error": "On oxides and halides with a U in our tests, it missed measured formation enthalpies by 0.03 eV per atom and volumes by 1% on average."}, "notes": ["A learned potential took the relaxation's first steps, and DFT finished it. No distortion of lower symmetry was looked for, except any that an order of spins or orbitals brings, so the crystal may be unstable against one.", "The values with spin–orbit coupling rest on a further run, with no atom moved and the spins started along c. All the others leave it out. With Pa to Cm we haven't tested the coupling's effect on the formation energy against measurement, and it can differ much between functionals and between programs.", "The hull is built from a list of measured and predicted phases of these elements, in the same method. Most of those were relaxed by a learned potential and then loosely by DFT, which in a few left the potential's cell as it was.", "The energies of the metals with a U, and of O₂, F₂ and Cl₂, each have a shift that is fitted to measured formation enthalpies.", "A label such as O1 counts that element's sites, in the structure's order.", "The formation energy is relative to fcc Ag, Fe's fitted energy, α-Np and O₂'s fitted energy.", "Our list of phases has no other structure of this formula, so none was compared.", "Neptunium has no stable isotope, so this crystal is radioactive.", "Its gap is called direct or indirect in the zone of the magnetic cell, which is twice as large as the crystal's primitive cell and folds its bands.", "In our tests on oxides, the gap in r²SCAN with a U missed measured ones by 0.5 eV on average, and was about as often too wide as too narrow.", "With spin–orbit coupling a gap in r²SCAN+U is usually too narrow, so it needn't be nearer the real one than the gap without.", "r²SCAN+U can choose the wrong magnetic order, or give one to a crystal that really has none."], "structure": {"cell": {"a": 9.58, "b": 5.682, "c": 5.531, "beta": 125.15}, "sites": [["Ag", "4i", 0.2485, 0, 0.7585], ["Fe", "2a", 0, 0, 0], ["Np", "2d", 0, 0.5, 0.5], ["O", "4i", 0.2496, 0, 0.3444], ["O", "8j", 0.049, 0.248, 0.8]], "relaxed_in": "r²SCAN+U (U = 2.5 eV on Fe)", "before_relaxation": {"source": "a calculated one from the Alexandria database", "space_group": "C2/m", "cell": {"a": 9.68, "b": 5.754, "c": 5.581, "beta": 125.11}, "sites": [["Ag", "4i", 0.2497, 0, 0.7607], ["Fe", "2a", 0, 0, 0], ["Np", "2d", 0, 0.5, 0.5], ["O", "4i", 0.2503, 0, 0.3444], ["O", "8j", 0.0486, 0.2486, 0.7992]]}}, "values": {"formation_energy_eV_per_atom": -1.695, "energy_above_hull_meV_per_atom": 52, "band_gap_eV": 0.56, "gap_is_direct": false, "least_direct_gap_eV": 0.66, "density_g_per_cm3": 8.16, "volume_Å3_per_atom": 12.31, "magnetic_order": "antiferromagnetic", "kind_of_order_is_decided_in_this_method": true, "net_moment_μB_per_formula_unit": 0.0, "formation_energy_with_spin_orbit_eV_per_atom": -1.73, "band_gap_with_spin_orbit_eV": 0.44, "dimensions_of_bonding": 3, "is_polar": false, "nearest_neighbours_Å": {"Fe–O": 2.01, "Np–O": 2.03, "Ag–O": 2.3}, "neighbours": {"Ag": "7 O (5 at 2.30 to 2.51 and 2 at 2.90 Å) [4 more O at 3.08 to 3.10 Å]", "Fe": "6 O (4 at 2.01 and 2 at 2.03 Å) [FeO₆ octahedron]", "Np": "6 O at 2.03 Å [NpO₆ octahedron]", "O1": "1 Fe at 2.03 Å, 1 Np at 2.03 Å and 3 Ag (1 at 2.30 and 2 at 2.90 Å)", "O2": "1 Fe at 2.01 Å, 1 Np at 2.03 Å and 2 Ag at 2.49 and 2.51 Å"}, "shortest_distances_of_other_pairs_Å": {"Ag–Fe": 3.33, "Ag–Np": 3.35, "Ag–Ag": 3.89, "Fe–Np": 3.92}, "lowest_mixture_of_other_formulas": [{"formula": "Ag2NpO4", "space_group": "C2/m", "share_of_atoms": 0.35, "formation_energy_eV_per_atom": -1.882, "structure_is_from": "Alexandria"}, {"formula": "Fe2O3", "space_group": "R-3c", "share_of_atoms": 0.25, "formation_energy_eV_per_atom": -1.703, "structure_is_from": "the Materials Project"}, {"formula": "AgO", "space_group": "P2_1/c", "share_of_atoms": 0.2, "formation_energy_eV_per_atom": -0.23, "structure_is_from": "the Materials Project"}, {"formula": "NpO3", "space_group": "I4/mcm", "share_of_atoms": 0.2, "formation_energy_eV_per_atom": -3.082, "structure_is_by_analogy": true}], "energy_above_that_mixture_meV_per_atom": 52}, "notes_on_the_results": {"notes": ["Through its 7 O, Ag shares edges with 4 Ag, 3 Fe and 3 Np, and corners with 2 Ag, 1 Fe and 1 Np. Through its 6 O, Fe shares edges with 6 Ag, and corners with 2 Ag and 6 Np. Through its 6 O, Np shares edges with 6 Ag, and corners with 2 Ag and 6 Fe.", "Occupations of the d shells' natural orbitals, out of 1 for each spin, with U = 2.5 eV on Fe: Fe, majority 0.99 × 3, 0.98 × 2 and minority 0.25 × 2, 0.10 × 2, 0.09.", "Spin–orbit coupling changes the gap by at most a third, and on average narrows the direct gaps by under a third of the least one, so the bands are taken not to be inverted by it."]}, "run_times": {"relaxation_and_ground_state": ["The learned potential PET-OMat, first guess at the structure, which DFT may not use (10 atoms): 7 s on 4 vCPUs (AMD EPYC).", "r²SCAN+U single point, 9 runs (10 atoms): from 7 s (105 k-points, light settings) to 32 s (128 k-points, spin-polarised, light settings) on 4 vCPUs (AMD EPYC), summing to 3.1 min.", "r²SCAN+U single point, 9 runs (spin-polarised): from 9 s (20 atoms, 60 k-points, light settings) to 82 s (20 atoms, 192 k-points) on 16 vCPUs (Intel Xeon), summing to 3.7 min.", "r²SCAN+U search for the lowest filling of the orbitals (10 atoms, 3×3×3 k-mesh, spin-polarised, light settings): 14 s on 4 vCPUs (Intel Xeon).", "r²SCAN+U relaxation (10 atoms, 144 k-points, spin-polarised, 6 steps): 28 s on 16 vCPUs (AMD EPYC).", "r²SCAN+U single point with band energies, 4 runs (20 atoms, spin-polarised): from 42 s to 1.8 min (both of those: 192 k-points, bands at 30 k-points) on 16 vCPUs, summing to 4.8 min.", "r²SCAN+U+SOC single point with band energies, 2 runs (20 atoms, 60 k-points): 2.5 min (bands at 13 k-points) and 12 min (with a search for the band edges over many further k-points) on 16 vCPUs (AMD EPYC).", "Together these used 6.5 vCPU-hours."]}}